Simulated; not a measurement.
{"formula": "YZr3Ir2", "space_group": "Pmc2_1", "property": "optical response and colour of a metal", "method": {"name": "r²SCAN", "program": "dft", "known_error": "In our tests on 21 metals, its reflectance near 633 nm missed the measured one by 4 percentage points in the median, but by 19 to 28 in copper, TiN and AuAl₂, and in an earlier test by 38 in VN."}, "notes": ["The spectrum is that of independent particles, without local fields or spin–orbit coupling. The free electrons' damping isn't calculated, but taken as 0.1 eV. The transitions between bands are smeared by 0.1 eV, and their lifetimes, which would smooth peaks and dips, are left out.", "A reflectance is a flat surface's at normal incidence, and the colour is that of its mirror reflection in daylight. They and ε are means over polarisations. The film is free-standing and has that mean ε, and the sunlight is AM1.5G. The sphere is far smaller than the wavelength, and a value for a range is a mean over photon energy. The dip is the lowest clear local minimum from 390 to 750 nm, and its place is only rough.", "The lowest plasmon is taken as the first energy at which ε₁ rises through zero with an ε₂ under 2, or under 5 if that zero is sharp. The strongest peak of energy loss can lie far higher. Over 8 eV ε₁ often grazes zero, so the plasmon can be many eV wide, and another zero could have counted. Its energy hasn't been tested against measurement."], "values": {"unscreened_plasma_energy_of_free_electrons_eV": 2.68, "least_unscreened_plasma_energy_over_polarisations_eV": 2.4, "polarisation_of_plasmon_and_onset": "along a", "lowest_plasmon_eV": 14.33, "interband_onset_eV": null, "reflectance_percent": {"450 nm": 44, "550 nm": 47, "633 nm": 49, "650 nm": 49}, "permittivity_at_633_nm": {"ε1": 5.2, "ε2": 19}, "dip_in_reflectance": {"wavelength_nm": 420, "reflectance_percent": 43}, "interband_ε2": {"0.5 eV": 56, "0.75 eV": 34, "1 eV": 25, "1.25 eV": 22, "1.5 eV": 20, "2 eV": 19, "3 eV": 14, "5 eV": 12}, "colour_CIELAB": {"L*": 74, "a*": 1, "b*": 4, "C*": 4}, "sunlight_absorbed_by_an_opaque_piece_percent": 49, "daylight_through_a_10_nm_film_percent": 26, "width_of_hyperbolic_range_eV": 0.0, "absorption_of_a_small_sphere_in_water_um2_per_um3": {"400 to 700 nm": 13, "700 to 1350 nm": 5.9}, "mean_interband_ε2_from_800_to_2500_nm": 29}, "structure": {"cell": {"a": 4.561, "b": 8.225, "c": 6.841}, "sites": [["Y", "2a", 0, 0.0722, 0], ["Zr", "2a", 0, 0.3373, 0.363], ["Zr", "2b", 0.5, 0.1741, 0.6559], ["Zr", "2b", 0.5, 0.4238, 0.019], ["Ir", "2a", 0, 0.3421, 0.753], ["Ir", "2b", 0.5, 0.172, 0.2661]], "relaxed_in": "r²SCAN", "starting_structure": "a calculated one from the Alexandria database"}, "ground_state": {"method": "r²SCAN", "program": "dft", "energy_above_hull_meV_per_atom": 19, "magnetic_order": "none"}, "notes_on_the_results": {"notes": ["The free electrons' plasma energy is 2.68 eV (3.1 along a, 2.4 along b and 2.5 along c). The plasmon is given for light polarised along a, where the crystal conducts best. That polarisation's ε₁ first rises through zero at 1.07 eV, but with an ε₂ of 20 that is too damped to count as a plasmon. The lowest zero that is sharp, or has little loss, is the plasmon at 14.33 eV.", "For light polarised along a, the ε₂ of the transitions between bands is already over 1 at 0.3 eV, the lowest energy that is looked at, so no onset is given. A clear window, in which it stays under 1 just above the plasmon, is looked for only where the plasmon lies under 5 eV.", "At 633 nm, depending on the polarisation, it reflects 46% along a, 51% along b and 51% along c, a contrast of 5 points.", "The absorption of a small sphere of it in water has no strong, clear peak between 0.5 and 5 eV, but rises to 44 μm² per μm³ by 5 eV. The sphere's plasmon needs ε₁ near −3.5 and a small ε₂.", "From 4.00 eV to 4.40 eV, ε₁ is negative for one polarisation and positive for another, and that is the widest of several such stretches. But to count as hyperbolic it has to be larger in size than ε₂ in both, and no such range is 0.05 eV wide. Within that stretch it comes nearest at 4.31 eV, where ε is 1.1 + 16i along a, −0.10 + 15i along b and −0.99 + 14i along c."]}, "run_times": {"this_property": ["r²SCAN single point with independent-particle optics (12 atoms, 224 k-points, 133 empty bands, k·p interpolation between the k-points): 70 min on 4 vCPUs (Intel Xeon 6975P-C)."]}}